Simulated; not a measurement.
{"reaction": "ReH(CO)5 → Re(CO)5 + H", "what": "Loss of H from pentacarbonylhydridorhenium as a radical, in the gas", "ligands": {"CO": "carbonyl"}, "about": "Each species is calculated as one uncharged molecule in vacuum, in its lowest form found, whatever its form in a real solid, liquid or vapour. Molecules are chosen to fill series, and some have never been made.", "series": ["Loss of X from Re(CO)5X as a radical, in the gas"], "method": {"program": "The DFT code, in Gaussian basis sets, with all electrons and scalar relativity (X2C).", "structures": "Shapes, conformers and spins were searched with the learned potential OrbMol-v2. The lowest few of each spin were then relaxed in PBE0-D3(BJ), which also gave the harmonic vibrations. That used x2c-TZVPPall on C and H, and the energies' basis on other atoms.", "energies": "Single points on those structures, each with a search for lower electronic states, in x2c-TZVPPall (quadruple zeta from K on) with added diffuse functions, and with no counterpoise correction. Open shells are unrestricted, and so is a singlet where that lowers it. Each species has the spin that is lowest in ωB97M-V, which is the main method. ωB97M(2) is a double hybrid. Its second-order term can fail badly for a partly filled d shell, above all in the first row.", "CCSD(T)": "On restricted Hartree–Fock orbitals, in x2c-TZVPPall, plus MP2's change on going to x2c-QZVPPall with added diffuse functions. Hf to Hg instead have cc-pwCVTZ-PP and cc-pwCVQZ-PP, with core potentials. The valence is correlated, with any shells just under it, and the rest is frozen. It isn't extrapolated to a complete basis.", "thermal_terms": "An ideal gas at 1 bar, of rigid rotors with PBE0-D3(BJ)'s unscaled harmonic vibrations. The entropy of modes under about 100 cm⁻¹ is damped by Grimme's formula. Only one conformer counts, so entropies and free energies of floppy molecules are rough. All the methods share these terms, and the spin–orbit shift.", "charges_and_bond_orders": "Intrinsic charges and spin populations come from the DFT code's own form of intrinsic atomic orbitals, and bond orders are Wiberg–Mayer indices in similar orbitals.", "spin_orbit_coupling": "Its shift is that of self-consistent two-component PBE0, in a triple-zeta basis with spin–orbit core potentials on heavy atoms. A light degenerate radical has its first-order lowering instead, and a free F, Cl or Br atom has its hydride's shift plus that lowering (an atom's from the DFT code's built-in PBE atom)."}, "check_against_measurements": "This reaction counts as unchecked, as the check had too few cases like it. On 30 measured transition metals' bond enthalpies (nearly all to F, Cl or methyl, and none of them to Zr or Hf), ωB97M-V is off by a mean of 18 kJ/mol (4.8%), and passes the marks that were set beforehand.", "check_of_the_search": "Of 139 random reactions that were searched again, with 2.5 times the effort and other random starts, 0 of 263 species and 2 of 32 saddles came out over 4 kJ/mol lower. The largest fall in a barrier was 41 kJ/mol (13%). The reaction enthalpies moved by a mean of 0.1 kJ/mol (0.04%). That leaves out 1 whose repeat hadn't ended.", "products_less_reactants": {"enthalpy_at_298_K_kJ_per_mol": {"ωB97M-V": 314.6, "PBE0-D3(BJ)": 292.4, "r²SCAN-D4": 295.2, "ωB97M(2)": 317.4, "CCSD(T)": 314.8}, "agreement": "The 5 values agree on its sign. They span 25 kJ/mol, or 8% of ωB97M-V's.", "its_parts_kJ_per_mol": {"ωB97M-V electronic energy": 330.0, "spin–orbit shift": -0.9, "PBE0-D3(BJ) zero-point energy": -19.7, "heating to 298 K": 5.2}, "PBE0-D3(BJ)_entropy_at_298_K_J_per_mol_K": 115, "ωB97M-V_Gibbs_energy_at_1_bar_kJ_per_mol": {"298 K": 280, "500 K": 256, "700 K": 232}, "D3(BJ)_dispersion's_part_of_PBE0's_value_kJ_per_mol": -0.5}, "the_broken_bond_in_PBE0-D3(BJ)": {"ligand": "H", "distances_Å": {"Re–H": 1.726}, "bond_order": 0.51, "relaxed_force_constant_N_per_m": 209, "ligand's_intrinsic_charge_e": -0.23, "ligand's_Bader_charge_e": -0.28, "electronic_energy_to_part_the_unrelaxed_fragments_kJ_per_mol": 314, "their_relaxation_afterwards_kJ_per_mol": {"the rest": -7, "the ligand": 0}}, "ceilings_on_the_rate": {"method": "A rough ceiling, as no path was searched: the equilibrium constant, times the rate at which the two products would rejoin if every collision of hard spheres 5 Å across did so, and at most kT/h. A barrier to rejoining, a change of spin or the need to line up makes the real rate lower, perhaps by powers of ten. It's the forward rate alone, in the high-pressure limit, so a small molecule at a reactor's pressure can be far slower, and a surface far faster. The rates aren't checked against measurements, and an error of 10 kJ/mol changes one 8-fold at 300 °C. The methods share their entropies, whose error can be tenfold too, and isn't in the spread.", "200 °C": {"log10_of_the_rate_per_s": {"ωB97M-V": -18.1, "PBE0-D3(BJ)": -15.6, "r²SCAN-D4": -15.9, "ωB97M(2)": -18.4, "CCSD(T)": -18.1}, "spread_across_methods_in_powers_of_ten": 2.8, "in_ωB97M-V": {"set_by": "the products' parting", "ΔH_kJ_per_mol": 316, "log10_of_the_prefactor_of_exp(−ΔH/RT)_per_s": 16.8}}, "300 °C": {"log10_of_the_rate_per_s": {"ωB97M-V": -12.0, "PBE0-D3(BJ)": -10.0, "r²SCAN-D4": -10.2, "ωB97M(2)": -12.3, "CCSD(T)": -12.0}, "spread_across_methods_in_powers_of_ten": 2.3, "in_ωB97M-V": {"set_by": "the products' parting", "ΔH_kJ_per_mol": 317, "log10_of_the_prefactor_of_exp(−ΔH/RT)_per_s": 16.9}}, "400 °C": {"log10_of_the_rate_per_s": {"ωB97M-V": -7.8, "PBE0-D3(BJ)": -6.0, "r²SCAN-D4": -6.2, "ωB97M(2)": -8.0, "CCSD(T)": -7.8}, "spread_across_methods_in_powers_of_ten": 1.9, "in_ωB97M-V": {"set_by": "the products' parting", "ΔH_kJ_per_mol": 318, "log10_of_the_prefactor_of_exp(−ΔH/RT)_per_s": 16.9}}}, "species": [{"species": "ReH(CO)5", "name": "pentacarbonylhydridorhenium", "formula": "C5HO5Re", "spin": "singlet", "spins_tried": ["singlet", "triplet", "quintet"], "starts_relaxed": {"by the learned potential": 28, "by DFT, until clearly higher": 3}, "in_PBE0-D3(BJ)": {"bonds_to_the_centre": [{"ligand": "H", "count": 1, "distances_Å": {"Re–H": 1.726}, "bond_order": 0.51, "relaxed_force_constant_N_per_m": 209, "ligand's_intrinsic_charge_e": -0.23}, {"ligand": "CO", "count": 5, "distances_Å": {"Re–C": 1.989}, "bond_order": 0.82, "relaxed_force_constant_N_per_m": 274, "ligand's_intrinsic_charge_e": -0.02}], "angles_degrees": {"C–Re–C": [90, 95, 169], "C–Re–H": [85, 180]}, "centre's_charge_e": {"intrinsic": 0.39, "Bader": 1.28}, "dipole_moment_D": 0.26, "highest_filled_level_eV": -7.79, "orbital_gap_eV": 6.02, "zero_point_energy_kJ_per_mol": 130.5, "entropy_at_298_K_J_per_mol_K": 446, "strongest_harmonic_infrared_bands_[cm⁻¹,km/mol]": [[418, 127], [632, 98], [696, 237], [2108, 1052], [2116, 3766]], "atoms_Å": "Re 0.000 0.000 0.000; H 0.472 0.807 1.451; C 1.337 -1.369 0.545; O 2.110 -2.121 0.899; C -1.355 -0.888 1.155; O -2.109 -1.368 1.854; C -0.543 -0.927 -1.667; O -0.855 -1.459 -2.625; C -1.236 1.541 -0.235; O -1.923 2.440 -0.324; C 1.456 1.061 -0.844; O 2.296 1.688 -1.279"}}, {"species": "Re(CO)5", "name": "pentacarbonylrhenium", "formula": "C5O5Re", "spin": "doublet", "⟨S²⟩_in_ωB97M-V": 0.758, "spins_tried": ["doublet", "quartet"], "starts_relaxed": {"by the learned potential": 22, "by DFT, until clearly higher": 4}, "in_PBE0-D3(BJ)": {"bonds_to_the_centre": [{"ligand": "CO", "count": 4, "distances_Å": {"Re–C": 1.99}, "bond_order": 0.85, "relaxed_force_constant_N_per_m": 274, "ligand's_intrinsic_charge_e": -0.09}, {"ligand": "CO", "count": 1, "distances_Å": {"Re–C": 1.908}, "bond_order": 1.09, "relaxed_force_constant_N_per_m": 376, "ligand's_intrinsic_charge_e": -0.08}], "angles_degrees": {"C–Re–C": [89, 95, 169]}, "centre's_charge_e": {"intrinsic": 0.42, "Bader": 1.19}, "centre's_intrinsic_spin_population": 0.33, "dipole_moment_D": 0.62, "highest_filled_level_eV": -5.99, "orbital_gap_eV": 2.3, "zero_point_energy_kJ_per_mol": 110.8, "entropy_at_298_K_J_per_mol_K": 446, "strongest_harmonic_infrared_bands_[cm⁻¹,km/mol]": [[417, 62], [605, 106], [615, 98], [2086, 1033], [2094, 3884]], "atoms_Å": "Re 0.000 0.000 0.000; C -1.432 -1.241 -0.609; O -2.253 -1.944 -0.964; C 1.252 -0.836 -1.302; O 1.965 -1.307 -2.054; C 1.324 1.452 0.314; O 2.078 2.288 0.485; C -1.360 1.047 1.007; O -2.141 1.651 1.574; C 0.545 -1.066 1.486; O 0.871 -1.705 2.376"}}, {"species": "H", "name": "hydrogen atom", "formula": "H", "smiles": "[H]", "spin": "doublet", "⟨S²⟩_in_ωB97M-V": 0.75}], "run_times": ["search over shapes, conformers and spins, with the learned potential OrbMol-v2, 2 runs (11 to 12 atoms): 60 to 81 s each on 4 vCPUs (AMD EPYC, Intel Xeon).", "PBE0-D3(BJ) relaxations and vibrations, in the DFT code, 2 runs (11 to 12 atoms): 1,449 to 1,541 s each on 8 vCPUs (AMD EPYC).", "single points in four functionals, with PBE0's charges and bond orders, in the DFT code, 2 runs (11 to 12 atoms): 106 to 248 s each on 8 vCPUs (AMD EPYC).", "PBE0-D3(BJ) relaxations and vibrations, in the DFT code (1 atoms): 4 s on 4 vCPUs (Intel Xeon).", "single points in four functionals, with PBE0's charges and bond orders, in the DFT code (1 atoms): 7 s on 4 vCPUs (Intel Xeon).", "PBE0 single points without and with spin–orbit coupling, in the DFT code, 2 runs (11 to 12 atoms): 23 to 29 s each on 8 vCPUs (AMD EPYC, Intel Xeon).", "CCSD(T) in a triple-zeta basis, and MP2 in a quadruple-zeta one, in the DFT code (12 atoms): 546 s on 16 vCPUs (AMD EPYC).", "CCSD(T) in a triple-zeta basis, and MP2 in a quadruple-zeta one, in the DFT code (11 atoms): 67 s on one H200.", "PBE0 single points without and with spin–orbit coupling, in the DFT code (1 atoms): 3 s on 4 vCPUs (AMD EPYC).", "CCSD(T) in a triple-zeta basis, and MP2 in a quadruple-zeta one, in the DFT code (1 atoms): 2 s on 4 vCPUs (AMD EPYC).", "PBE0-D3(BJ) single points of the two unrelaxed fragments, in the DFT code (11 atoms): 28 s on 4 vCPUs (AMD EPYC)."]}